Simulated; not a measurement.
{"formula": "Bi2Se2S", "space_group": "R-3m", "property": "vacancy", "of": {"defect": "Bi vacancy", "ends_as": "Se on Bi's site beside a vacancy of Se", "charge": 0}, "method": {"name": "r²SCAN+rVV10 supercell, relaxed in a fixed cell", "program": "dft", "known_error": "In 25 pure metals the vacancy's energy was 0.3 eV from the measured one on average and up to 1.1 eV off, and five vacancies other than O's in compounds with a gap were 0.2 to 1.1 eV too low; no alloy or metallic compound was checked, and of magnetic compounds only two oxides, whose O vacancies were 0.3 and 0.9 eV too high."}, "notes": ["It is in a supercell of 60 atoms that repeats every 12.3 Å.", "In the compound the chemical potential of Bi is at most its element's, and wherever it is lower, the vacancy costs less by as much.", "This functional tends to spread electrons that may really be localised, with a distortion and a deep level, and no starting structure was made to localise a single one.", "Only the neutral defect was calculated, though in a crystal with a gap a charged one may cost less.", "The values leave out spin–orbit coupling.", "The remaining notes are on the crystal's structure and ground state.", "Without spin–orbit coupling, the gap in r²SCAN+rVV10 of a compound of Pb, Bi or Po can be far wider than the real one, as it is in PbTe and Bi₂Te₃.", "With spin–orbit coupling a gap in r²SCAN+rVV10 is usually too narrow, so it needn't be nearer the real one than the gap without."], "caution": "Some of these results are doubtful; see the notes after them.", "structure": {"cell": {"a": 4.096, "c": 28.965}, "sites": [["Bi", "6c", 0, 0, 0.3962], ["Se", "6c", 0, 0, 0.216], ["S", "3a", 0, 0, 0]], "relaxed_in": "r²SCAN+rVV10", "starting_structure": "a calculated one from the Alexandria database"}, "values": {"formation_energy_with_its_atom_put_in_its_element_eV": 2.9, "the_same_with_no_atom_moved_eV": 3.59, "element_as": "rhombohedral Bi (space group R-3m)", "change_of_net_moment_muB": null}, "ground_state": {"method": "r²SCAN+rVV10", "program": "dft", "energy_above_hull_meV_per_atom": 0, "magnetic_order": "none"}, "notes_on_the_results": {"notes": ["In the unrelaxed cell, electrons or holes crowd the bands, for which our own rough estimate has taken 0.68 eV off. Without such corrections, relaxing gains 1.19 eV.", "Relaxing moves the nearest atoms: 3 Se by 0.13 to 2.26 Å inwards; 3 S by 0.09 Å outwards on average. One Se atom moves into the empty site and leaves its own, so the defect is an antisite beside a vacancy of Se. The distances that shorten by 0.4 Å or more, to under 3.6 Å, are 2 Se–Se from 4.10 to 2.40 Å, 2 S–Se from 4.14 to 3.46 Å and 1 S–Se from 5.82 to 3.49 Å.", "It has no moment in this cell, where both spins share an odd number of electrons equally, though a lone vacancy would have at least one unpaired. A state with 0.8 μB lies 0.03 eV lower in this cell. It was set aside, since it lies higher once each has its estimated correction for band filling. That estimate is rough for such a vacancy, so its moment is unsure. The crystal's gap in r²SCAN+rVV10 is 0.59 eV, and the vacancy leaves 1.0 electrons in the conduction band or near it. Electrons or holes crowd the band of so small a cell, and an estimate of that, 0.22 eV, has been taken off the energy. Even so, the vacancy's energy can lie 0.5 eV from a lone one's.", "A learned potential (PET-OMat) gave DFT its first guess. It also pushed the atoms around this vacancy to look for other minima, and the lowest that it reached in that way led DFT to a higher form. Five further starting structures for DFT had a new bond between two of the vacancy's anions, or one anion moved into the empty site. One of the first kind gave the lowest form. Also relaxed: the same site from its first guess, 0.05 eV higher (its largest move is Bi's 0.15 Å); the same site from a pushed guess, 0.46 eV higher (its largest move is Se's 2.32 Å and its shortest new contact is S–Se at 2.24 Å); the same site from a starting structure with an anion in the empty site, 0.73 eV higher (its largest move is S's 2.47 Å, its shortest new contact is S–Se at 2.25 Å and its highest filled level lies about 0.5 eV above the valence band); the same site from a starting structure with bonded anions, 1.03 eV higher.", "The remaining notes are on the crystal's structure and ground state.", "Learned potentials relaxed some other structures of this formula and put them higher, and DFT didn't calculate them, so one may still be lower."]}, "run_times": {"this_property": ["The learned potential PET-OMat, relaxations of a supercell with a vacancy (59 atoms, 1 defect position): 34 s on 16 vCPUs (AMD EPYC).", "r²SCAN+rVV10 relaxation in a fixed cell, 13 runs (8 k-points): from 65 s (60 atoms, 6 steps) to 3.4 min (59 atoms, spin-polarised, 7 steps) on 16 vCPUs (AMD EPYC), summing to 29 min.", "r²SCAN+rVV10 single point, 18 runs (59 atoms): from 36 s (8 k-points) to 3.0 min (8 k-points, spin-polarised) on 16 vCPUs (AMD EPYC), summing to 26 min.", "r²SCAN+rVV10 single point, 2 runs (5 atoms): 8 s (96 k-points) and 16 s (324 k-points) on 4 vCPUs (AMD EPYC).", "Together these used 15 vCPU-hours.", "Its runs, timed or not, include those on the perfect crystal, but not any shared ones behind its element's energy."]}}